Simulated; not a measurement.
{"formula": "Sr2SbAs2", "space_group": "P4/mbm", "property": "optical response and colour of a metal", "method": {"name": "r²SCAN+rVV10", "program": "dft", "known_error": "In our tests on 21 metals, its reflectance near 633 nm missed the measured one by 4 percentage points in the median, but by 19 to 28 in copper, TiN and AuAl₂, and in an earlier test by 38 in VN."}, "notes": ["The spectrum is that of independent particles, without local fields or spin–orbit coupling. The free electrons' damping isn't calculated, but taken as 0.1 eV. The transitions between bands are smeared by 0.1 eV, and their lifetimes, which would smooth peaks and dips, are left out.", "A reflectance is a flat surface's at normal incidence, and the colour is that of its mirror reflection in daylight. They and ε are means over polarisations. The film is free-standing and has that mean ε, and the sunlight is AM1.5G. The sphere is far smaller than the wavelength, and a value for a range is a mean over photon energy. The dip is the lowest clear local minimum from 390 to 750 nm, and its place is only rough.", "The lowest plasmon is taken as the first energy at which ε₁ rises through zero with an ε₂ under 2, or under 5 if that zero is sharp. The strongest peak of energy loss can lie far higher."], "structure": {"cell": {"a": 7.994, "c": 4.309}, "sites": [["Sr", "4g", 0.1518, 0.6518, 0], ["Sb", "2b", 0, 0, 0.5], ["As", "4h", 0.3423, 0.8423, 0.5]], "relaxed_in": "r²SCAN+rVV10", "starting_structure": "a calculated one from the Alexandria database"}, "values": {"unscreened_plasma_energy_of_free_electrons_eV": 2.92, "least_unscreened_plasma_energy_over_polarisations_eV": 2.48, "polarisation_of_plasmon_and_onset": "along c", "lowest_plasmon_eV": 1.52, "interband_onset_eV": null, "width_of_clear_window_above_plasmon_eV": 0.0, "reflectance_percent": {"450 nm": 47, "550 nm": 49, "633 nm": 44, "650 nm": 44}, "permittivity_at_633_nm": {"ε1": -2.3, "ε2": 15}, "dip_in_reflectance": {"wavelength_nm": 630, "reflectance_percent": 44}, "interband_ε2": {"0.5 eV": 26, "0.75 eV": 24, "1 eV": 31, "1.25 eV": 36, "1.5 eV": 23, "2 eV": 15, "3 eV": 6.5, "5 eV": 7.6}, "plasmonic_quality_−ε1/ε2_at_633_nm": 0.15, "colour_CIELAB": {"L*": 75, "a*": -4, "b*": 1, "C*": 4}, "sunlight_absorbed_by_an_opaque_piece_percent": 45, "daylight_through_a_10_nm_film_percent": 33, "width_of_hyperbolic_range_eV": 0.0, "absorption_of_a_small_sphere_in_water_um2_per_um3": {"400 to 700 nm": 16, "700 to 1350 nm": 11}, "mean_interband_ε2_from_800_to_2500_nm": 29}, "ground_state": {"method": "r²SCAN+rVV10", "program": "dft", "energy_above_hull_meV_per_atom": 107, "magnetic_order": "none"}, "notes_on_the_results": {"notes": ["The free electrons' plasma energy is 2.92 eV (2.5 across c and 3.6 along c). The plasmon is given for light polarised along c, where the crystal conducts best. With the transitions between bands, the lowest plasmon lies at 1.52 eV, where that polarisation's ε₁ rises through zero and ε₂, with the free electrons' part, is 1.5. By axis, the lowest plasmons are: none under 8 eV (a zero at 0.39 eV is too damped) across c and 1.52 eV along c.", "Up to 8 eV, the mean ε₂ of the transitions between bands has local peaks of 43 at 1.2 eV and 7.7 at 4.9 eV. For light polarised along c, the ε₂ of the transitions between bands is already over 1 at 0.3 eV, the lowest energy that is looked at, so no onset is given. It is over 1 at the plasmon, so no clear window, in which it would stay under 1, opens there.", "At 633 nm, by axis, ε is −5.1 + 22i across c and 3.3 + 1.8i along c. Depending on the polarisation, it reflects 60% across c and 12% along c, a contrast of 48 points.", "Between 0.5 and 5 eV, a small sphere of it in water absorbs with its most prominent peak at 1.30 eV, where its cross-section for each volume is 28 μm² per μm³ and ε is −3.3 + 1.8i for the polarisation that absorbs most. By 5 eV that cross-section has risen further, to 60. The sphere's plasmon needs ε₁ near −3.5 and a small ε₂.", "From 1.53 eV to 6.10 eV, ε₁ is negative for one polarisation and positive for another, and that is the widest of several such stretches. But to count as hyperbolic it has to be larger in size than ε₂ in both, and no such range is 0.05 eV wide. Within that stretch it comes nearest at 2.60 eV, where ε is −7.9 + 10i across c and 6.7 + 1.5i along c."]}, "run_times": {"this_property": ["r²SCAN+rVV10 single point with independent-particle optics (10 atoms, 216 k-points, 162 bands, k·p interpolation between the k-points): 2.6 min on 4 vCPUs (Intel Xeon)."]}}